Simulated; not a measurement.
{"formula": "CuZn3InS5", "space_group": "P1", "property": "point defect", "of": {"defect": "Al on Zn's site", "site": ["Zn", "1a", 0.0033, 0.2028, 0.4015]}, "method": {"name": "r²SCAN supercell at one k-point, searched from several starting structures in PBEsol, corrected for its size, and set against HSE06's band edges", "program": "VASP 6.6.1, with our DFT code for the band edges and the permittivity, and pydefect 0.10.1 for the correction"}, "notes": ["Only the nearest neighbours are listed, so longer bonds may be left out.", "The remaining notes are on the crystal's structure and ground state.", "r²SCAN puts Cu's and Ag's filled d levels too high, so such a compound's gap is typically 0.6 to 1.1 eV too narrow, and can close."], "values": {"host_band_gap_eV": 2.18, "stable_charges": [1, 0], "transition_levels": [{"charges": "+1/0", "above_valence_band_eV": 2.14, "below_conduction_band_eV": 0.03, "kind": "shallow donor"}], "formation_energy_with_fermi_level_at_valence_band_top_eV": {"+1": -1.0, "0": 1.15, "-1": 3.55}, "formation_energy_with_fermi_level_in_mid_gap_eV": 0.09, "growth_for_these_energies": {"favours_the_defect": "most", "chemical_potentials_from_elements_at_0_K_eV": {"Al": -1.57, "Zn": -0.81}, "in_equilibrium_with": ["the phases into which the crystal would decompose, in its place", "solid ZnS from the Materials Project", "solid CuInS₂ from the Materials Project", "solid InS from the Materials Project", "solid CuAlS₂ from the Materials Project"]}}, "structure": {"cell": {"a": 6.321, "b": 6.658, "c": 10.172, "alpha": 109.11, "beta": 90.02, "gamma": 89.97}, "sites": [["Cu", "1a", 0, 0, 0], ["Cu", "1a", 0.4993, 0.8712, 0.3973], ["Zn", "1a", 0.0033, 0.2028, 0.4015], ["Zn", "1a", 0.4972, 0.265, 0.2067], ["Zn", "1a", 0.496, 0.4629, 0.5892], ["Zn", "1a", 0.4987, 0.6697, 0.0017], ["Zn", "1a", 0.9903, 0.4022, 0.7944], ["Zn", "1a", 0.9972, 0.7995, 0.598], ["In", "1a", 0.499, 0.0616, 0.7994], ["In", "1a", 0.9978, 0.5984, 0.1997], ["S", "1a", 0.3627, 0.9988, 0.0099], ["S", "1a", 0.3657, 0.4143, 0.7971], ["S", "1a", 0.3674, 0.7907, 0.5868], ["S", "1a", 0.3694, 0.1957, 0.3999], ["S", "1a", 0.3907, 0.6001, 0.2006], ["S", "1a", 0.8624, 0.88, 0.4077], ["S", "1a", 0.8675, 0.2478, 0.1984], ["S", "1a", 0.8677, 0.6714, 0.9895], ["S", "1a", 0.8672, 0.4698, 0.5974], ["S", "1a", 0.8913, 0.0678, 0.8014]], "relaxed_in": "r²SCAN", "starting_structure": "a calculated one from the Materials Project"}, "ground_state": {"method": "r²SCAN", "program": "our DFT code", "energy_above_hull_meV_per_atom": 11, "magnetic_order": "none"}, "notes_on_the_results": {"notes": ["Charges from +1 to −1 were calculated, in a supercell of 80 atoms whose images lie 12.0 Å apart. There, at one mean-value k-point, away from Γ, VASP relaxed 13 defect structures with PBEsol, and then, with r²SCAN, the best at each charge that the defect held. A relaxation stops, often at its first step in the second functional, once it is predicted to gain under 4 meV more in the first or 8 meV in the second, and that gain is counted. One that runs out of steps may have up to 50 meV left. The size correction (after Kumagai and Oba) uses a static permittivity of 8.9 to 9.6 by axis. Of three sites it is on the one that is lowest at a charge of +1, by 0.09 and 0.19 eV in PBEsol. Its other charges were started only there, and on another site its levels may differ. Of the six sites that Zn has, only three were calculated.", "Aligned by the mean electrostatic potential, HSE06's valence-band top lies 0.68 eV below r²SCAN's, and its conduction-band bottom 0.17 eV above r²SCAN's, whose gap is 1.33 eV with the supercell's settings. Unless it is said below, a deep level stays put while those edges move, so its depth changes by that edge's shift.", "The level (+1/0) is shallow: no deeper state of its electron was found by a search that began in PBEsol, and a hydrogen-like model with a calculated band mass of 0.2 free-electron masses binds it by roughly 0.032 eV. No negative state was found to be stable in the gap (though the crossing (+1/−1) lies only 0.10 eV inside the conduction band).", "At a charge of +1, it has 4 S at 2.27 Å, where Zn had 4 S at 2.31 to 2.36 Å.", "At a charge of −1 it or the atoms near it can rearrange, but the best such structure that was found misses being stable by 0.23 eV where it comes nearest: it has 4 S at 2.20 to 2.29 Å, where Zn had 4 S at 2.31 to 2.36 Å, and one S atom has moved 0.9 Å off its site.", "These energies put the crystal 11 meV per atom above its competing phases of other formulas, which is within the functional's error, so it is taken as level with them, which narrows the chemical potentials' range or fixes them.", "With the Fermi level less than 1.00 eV above the valence-band top its energy is below zero, so it would form until it had pushed the Fermi level back."], "on_the_method": {"known_error": "Twenty donors' levels were 0.15 eV from measured ones on average, but the seven deeper than 0.1 eV were 0.4 off and the worst 1.4; formation energies were 0.5 eV off for Schottky and Frenkel pairs, nearly all in halides, and a like calculation of neutral oxygen vacancies was 0.8 eV off."}}, "run_times": {"this_property": ["Our DFT code, r²SCAN single point (20 atoms, 24 k-points): 15 s on 4 vCPUs (AMD EPYC 9R45).", "Our DFT code, HSE06 single point (20 atoms, 36 k-points): 3.3 min on 32 vCPUs (AMD EPYC).", "Our DFT code, r²SCAN single point with band energies (20 atoms, 75 k-points, bands at 4 k-points): 21 s on 16 vCPUs (AMD EPYC).", "Our DFT code, r²SCAN DFPT Γ-point phonons, permittivity and Born charges with their ground state (20 atoms, 60 k-points, further k-points of its own for the field's response): 7.4 min on 16 vCPUs (AMD EPYC).", "pydefect, finite-size charge corrections, 16 runs: 2 to 3 s each on 4 vCPUs, summing to 36 s.", "Its runs, timed or not, include those on the perfect crystal, and any on an element, but not those behind its hull of competing phases."]}}